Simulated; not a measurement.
{"formula": "Tl8TeI3Cl3", "space_group": "R-3m", "property": "electric field gradients and quadrupole couplings", "method": {"name": "r²SCAN+rVV10", "program": "dft", "known_error": "In our tests on 74 crystals, 83 quadrupole couplings of various elements lay typically 10% from the measured ones, and within 25% four times in five, though small ones can be far off."}, "notes": ["The gradients are for atoms at rest. Vzz is the tensor's principal value of largest size. A coupling is the size of eQVzz/h, for the isotope's tabulated quadrupole moment Q (Stone, IAEA, INDC(NDS)-0833, 2021). A site's number counts its element's sites in the structure's order.", "Spin–orbit coupling is left out, which can move the gradients at and beside Tl, Te and I. In our tests it moved some heavy elements' by next to nothing, and Bi's in Bi₂Se₃ by over half.", "We haven't compared a gradient at Tl1 and Tl2 with measurement, so the known error doesn't cover it.", "The remaining notes are on the crystal's structure and ground state.", "Without spin–orbit coupling, the gap in r²SCAN+rVV10 of a halide of Tl or Pb is typically about 10% too narrow.", "With spin–orbit coupling a gap in r²SCAN+rVV10 is usually too narrow, so it needn't be nearer the real one than the gap without."], "structure": {"cell": {"a": 9.093, "c": 23.95}, "sites": [["Tl", "6c", 0, 0, 0.2596], ["Tl", "18h", 0.1603, 0.8397, 0.5909], ["Te", "3a", 0, 0, 0], ["I", "9d", 0.5, 0, 0.5], ["Cl", "9e", 0.5, 0, 0]], "relaxed_in": "r²SCAN+rVV10", "starting_structure": "a calculated one from the Alexandria database"}, "values": {"sites": {"Tl1": {"Vzz_1e21_V_per_m2": -2.16, "asymmetry": 0.0}, "Tl2": {"Vzz_1e21_V_per_m2": -11.5, "asymmetry": 0.18}, "Te": {"Vzz_1e21_V_per_m2": -2.53, "asymmetry": 0.0}, "I": {"Vzz_1e21_V_per_m2": 7.62, "asymmetry": 0.35, "isotope": "127I", "quadrupole_coupling_size_MHz": 127, "highest_NQR_line_MHz": 37.1}, "Cl": {"Vzz_1e21_V_per_m2": -0.67, "asymmetry": 0.43, "Vzz_axis": "at 47° to its shortest bond (to Tl)", "isotope": "35Cl", "quadrupole_coupling_size_MHz": 1.33, "highest_NQR_line_MHz": 0.685}}}, "ground_state": {"method": "r²SCAN+rVV10", "program": "dft", "energy_above_hull_meV_per_atom": 60, "magnetic_order": "none"}, "notes_on_the_results": {"notes": ["By Löwdin's projections, Cl's p orbital along the axis of Vzz holds 1.81 electrons, and the two across it 1.81 each on average. These counts move charge from anions to cations, so they compare only between sites with like neighbours, and to about 0.03 electron. In our tests an imbalance of under 0.2 electron followed the gradient poorly."]}, "run_times": {"this_property": ["r²SCAN+rVV10 single point with electric field gradients (15 atoms, 4×4×4 k-mesh): 54 s on 4 vCPUs (Intel Xeon).", "r²SCAN+rVV10 single point (15 atoms, 4×4×4 k-mesh): 61 s on 4 vCPUs (Intel Xeon).", "Together these used 7.7 vCPU-minutes."]}}